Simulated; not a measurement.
{"series": "dissociative adsorption, as the crystal changes (reaction: N₂H₄(g) → NH₂* + NH₂*; face: (000-1)-2×2 with metal adatoms; cover of the other sites: none; site: an adatom and the nearest rest atom)", "what_changes": "the crystal", "about": "These values are gathered from the members' own records, and the series may have further members that aren't given here. A pair of members is compared in the methods that have both. The methods disagree on it if two put it in opposite orders, each by more than any stated margin, and it's otherwise too close to tell if one is within that margin. Signs are counted likewise. A percentage is null where the mean size is within the margin. Agreement between methods doesn't show that they're right.", "quantities": [{"quantity": "the barrier from the lowest earlier minimum on the surface to the saddle, in eV", "methods_and_checks": ["Plane-wave PAW DFT on slabs in the DFT code, with no zero-point terms. A learned potential proposed the structures, r²SCAN+rVV10 converged them, and any other method is a single point on those. This sort of step missed our check against measurements. Against 3 measured activation energies of hydrides' and HCl's sticking on Si(001) and Ge(001), with zero-point terms added and the lowest of our mechanisms for each, r²SCAN+rVV10 was off by 0.33 eV on average (98% of their mean size), and too low in each. On the same structures the error was 0.26 eV (77%) in HSE06-D3(BJ), 0.21 eV (62%) in rev-vdW-DF2, 0.19 eV (57%) in RPBE. An apparent activation energy of sticking is only a rough measure of the saddle's energy from the gas. RPBE has no dispersion term, so can put a state that dispersion binds, as it does a large adsorbed molecule, far too high. The methods' agreement is therefore also counted without it."], "members": [{"member": "AlN, at an adatom and the nearest rest atom (bare Al and bare N)", "r²SCAN+rVV10": 1.25, "HSE06-D3(BJ)": 1.56, "rev-vdW-DF2": 1.08, "RPBE": 1.17, "ωB97M-V": 1.73}, {"member": "GaN, at an adatom and the nearest rest atom (bare Ga and bare N)", "r²SCAN+rVV10": 1.28, "HSE06-D3(BJ)": 1.57, "rev-vdW-DF2": 1.16, "RPBE": 1.22}, {"member": "InN, at an adatom and the nearest rest atom (bare In and bare N)", "r²SCAN+rVV10": 1.24, "HSE06-D3(BJ)": 1.58, "rev-vdW-DF2": 1.18, "RPBE": 1.23}], "agreement": {"margin": 0.03, "all methods but RPBE": {"on_each_member's_sign": {"agree": 3, "disagree": 0}, "on_each_pair's_order": {"agree": 0, "disagree": 0, "too_close_to_tell": 3}}, "all methods": {"on_each_member's_sign": {"agree": 3, "disagree": 0}, "on_each_pair's_order": {"agree": 0, "disagree": 0, "too_close_to_tell": 3}}, "HSE06-D3(BJ) against r²SCAN+rVV10": {"on_each_member's_sign": {"agree": 3, "disagree": 0}, "on_each_pair's_order": {"agree": 0, "disagree": 0, "too_close_to_tell": 3}, "mean_difference": 0.313, "mean_absolute_difference_as_percent_of_the_mean_size": 24.9, "mean_absolute_difference_in_changes_between_members_as_percent_of_their_mean_size": null}, "rev-vdW-DF2 against r²SCAN+rVV10": {"on_each_member's_sign": {"agree": 3, "disagree": 0}, "on_each_pair's_order": {"agree": 0, "disagree": 0, "too_close_to_tell": 3}, "mean_difference": -0.117, "mean_absolute_difference_as_percent_of_the_mean_size": 9.3, "mean_absolute_difference_in_changes_between_members_as_percent_of_their_mean_size": null}, "RPBE against r²SCAN+rVV10": {"on_each_member's_sign": {"agree": 3, "disagree": 0}, "on_each_pair's_order": {"agree": 0, "disagree": 0, "too_close_to_tell": 3}, "mean_difference": -0.05, "mean_absolute_difference_as_percent_of_the_mean_size": 4.0, "mean_absolute_difference_in_changes_between_members_as_percent_of_their_mean_size": null}}}, {"quantity": "the largest rise on the whole way from the reactants to the products, any desorption included, in eV", "methods_and_checks": ["Plane-wave PAW DFT on slabs in the DFT code, with no zero-point terms. A learned potential proposed the structures, r²SCAN+rVV10 converged them, and any other method is a single point on those. This sort of step missed our check against measurements. Against 3 measured activation energies of hydrides' and HCl's sticking on Si(001) and Ge(001), with zero-point terms added and the lowest of our mechanisms for each, r²SCAN+rVV10 was off by 0.33 eV on average (98% of their mean size), and too low in each. On the same structures the error was 0.26 eV (77%) in HSE06-D3(BJ), 0.21 eV (62%) in rev-vdW-DF2, 0.19 eV (57%) in RPBE. An apparent activation energy of sticking is only a rough measure of the saddle's energy from the gas. RPBE has no dispersion term, so can put a state that dispersion binds, as it does a large adsorbed molecule, far too high. The methods' agreement is therefore also counted without it."], "members": [{"member": "AlN, at an adatom and the nearest rest atom (bare Al and bare N)", "r²SCAN+rVV10": 1.25, "HSE06-D3(BJ)": 1.56, "rev-vdW-DF2": 1.08, "RPBE": 1.17, "ωB97M-V": 1.73}, {"member": "GaN, at an adatom and the nearest rest atom (bare Ga and bare N)", "r²SCAN+rVV10": 1.28, "HSE06-D3(BJ)": 1.57, "rev-vdW-DF2": 1.16, "RPBE": 1.22}, {"member": "InN, at an adatom and the nearest rest atom (bare In and bare N)", "r²SCAN+rVV10": 1.24, "HSE06-D3(BJ)": 1.58, "rev-vdW-DF2": 1.18, "RPBE": 1.23}], "agreement": {"margin": 0.03, "all methods but RPBE": {"on_each_member's_sign": {"agree": 3, "disagree": 0}, "on_each_pair's_order": {"agree": 0, "disagree": 0, "too_close_to_tell": 3}}, "all methods": {"on_each_member's_sign": {"agree": 3, "disagree": 0}, "on_each_pair's_order": {"agree": 0, "disagree": 0, "too_close_to_tell": 3}}, "HSE06-D3(BJ) against r²SCAN+rVV10": {"on_each_member's_sign": {"agree": 3, "disagree": 0}, "on_each_pair's_order": {"agree": 0, "disagree": 0, "too_close_to_tell": 3}, "mean_difference": 0.313, "mean_absolute_difference_as_percent_of_the_mean_size": 24.9, "mean_absolute_difference_in_changes_between_members_as_percent_of_their_mean_size": null}, "rev-vdW-DF2 against r²SCAN+rVV10": {"on_each_member's_sign": {"agree": 3, "disagree": 0}, "on_each_pair's_order": {"agree": 0, "disagree": 0, "too_close_to_tell": 3}, "mean_difference": -0.117, "mean_absolute_difference_as_percent_of_the_mean_size": 9.3, "mean_absolute_difference_in_changes_between_members_as_percent_of_their_mean_size": null}, "RPBE against r²SCAN+rVV10": {"on_each_member's_sign": {"agree": 3, "disagree": 0}, "on_each_pair's_order": {"agree": 0, "disagree": 0, "too_close_to_tell": 3}, "mean_difference": -0.05, "mean_absolute_difference_as_percent_of_the_mean_size": 4.0, "mean_absolute_difference_in_changes_between_members_as_percent_of_their_mean_size": null}}}, {"quantity": "the saddle's energy from the gas, in eV", "methods_and_checks": ["Plane-wave PAW DFT on slabs in the DFT code, with no zero-point terms. A learned potential proposed the structures, r²SCAN+rVV10 converged them, and any other method is a single point on those. This sort of step missed our check against measurements. Against 3 measured activation energies of hydrides' and HCl's sticking on Si(001) and Ge(001), with zero-point terms added and the lowest of our mechanisms for each, r²SCAN+rVV10 was off by 0.33 eV on average (98% of their mean size), and too low in each. On the same structures the error was 0.26 eV (77%) in HSE06-D3(BJ), 0.21 eV (62%) in rev-vdW-DF2, 0.19 eV (57%) in RPBE. An apparent activation energy of sticking is only a rough measure of the saddle's energy from the gas. RPBE has no dispersion term, so can put a state that dispersion binds, as it does a large adsorbed molecule, far too high. The methods' agreement is therefore also counted without it."], "members": [{"member": "AlN, at an adatom and the nearest rest atom (bare Al and bare N)", "r²SCAN+rVV10": -0.99, "HSE06-D3(BJ)": -0.68, "rev-vdW-DF2": -0.94, "RPBE": -0.37, "ωB97M-V": -0.51}, {"member": "GaN, at an adatom and the nearest rest atom (bare Ga and bare N)", "r²SCAN+rVV10": -0.6, "HSE06-D3(BJ)": -0.33, "rev-vdW-DF2": -0.46, "RPBE": 0.15}, {"member": "InN, at an adatom and the nearest rest atom (bare In and bare N)", "r²SCAN+rVV10": -0.28, "HSE06-D3(BJ)": 0.03, "rev-vdW-DF2": -0.12, "RPBE": 0.49}], "agreement": {"margin": 0.03, "all methods but RPBE": {"on_each_member's_sign": {"agree": 2, "disagree": 0, "too_close_to_tell": 1}, "on_each_pair's_order": {"agree": 3, "disagree": 0}}, "all methods": {"on_each_member's_sign": {"agree": 1, "disagree": 2}, "on_each_pair's_order": {"agree": 3, "disagree": 0}}, "HSE06-D3(BJ) against r²SCAN+rVV10": {"on_each_member's_sign": {"agree": 2, "disagree": 0, "too_close_to_tell": 1}, "on_each_pair's_order": {"agree": 3, "disagree": 0}, "mean_difference": 0.297, "mean_absolute_difference_as_percent_of_the_mean_size": 47.6, "mean_absolute_difference_in_changes_between_members_as_percent_of_their_mean_size": 5.6}, "rev-vdW-DF2 against r²SCAN+rVV10": {"on_each_member's_sign": {"agree": 3, "disagree": 0}, "on_each_pair's_order": {"agree": 3, "disagree": 0}, "mean_difference": 0.117, "mean_absolute_difference_as_percent_of_the_mean_size": 18.7, "mean_absolute_difference_in_changes_between_members_as_percent_of_their_mean_size": 15.5}, "RPBE against r²SCAN+rVV10": {"on_each_member's_sign": {"agree": 1, "disagree": 2}, "on_each_pair's_order": {"agree": 3, "disagree": 0}, "mean_difference": 0.713, "mean_absolute_difference_as_percent_of_the_mean_size": 114.4, "mean_absolute_difference_in_changes_between_members_as_percent_of_their_mean_size": 21.1}}}, {"quantity": "the adsorption energy, in eV", "methods_and_checks": ["Plane-wave PAW DFT on slabs in the DFT code, with no zero-point terms. A learned potential proposed the structures, r²SCAN+rVV10 converged them, and any other method is a single point on those. This sort of step missed our check against measurements. Against 3 measured activation energies of hydrides' and HCl's sticking on Si(001) and Ge(001), with zero-point terms added and the lowest of our mechanisms for each, r²SCAN+rVV10 was off by 0.33 eV on average (98% of their mean size), and too low in each. On the same structures the error was 0.26 eV (77%) in HSE06-D3(BJ), 0.21 eV (62%) in rev-vdW-DF2, 0.19 eV (57%) in RPBE. An apparent activation energy of sticking is only a rough measure of the saddle's energy from the gas. RPBE has no dispersion term, so can put a state that dispersion binds, as it does a large adsorbed molecule, far too high. The methods' agreement is therefore also counted without it."], "members": [{"member": "AlN, at an adatom and the nearest rest atom (bare Al and bare N)", "r²SCAN+rVV10": -2.24, "HSE06-D3(BJ)": -2.24, "rev-vdW-DF2": -2.01, "RPBE": -1.54, "ωB97M-V": -2.25}, {"member": "GaN, at an adatom and the nearest rest atom (bare Ga and bare N)", "r²SCAN+rVV10": -1.88, "HSE06-D3(BJ)": -1.9, "rev-vdW-DF2": -1.62, "RPBE": -1.07}, {"member": "InN, at an adatom and the nearest rest atom (bare In and bare N)", "r²SCAN+rVV10": -1.52, "HSE06-D3(BJ)": -1.54, "rev-vdW-DF2": -1.3, "RPBE": -0.74}], "agreement": {"margin": 0.03, "all methods but RPBE": {"on_each_member's_sign": {"agree": 3, "disagree": 0}, "on_each_pair's_order": {"agree": 3, "disagree": 0}}, "all methods": {"on_each_member's_sign": {"agree": 3, "disagree": 0}, "on_each_pair's_order": {"agree": 3, "disagree": 0}}, "HSE06-D3(BJ) against r²SCAN+rVV10": {"on_each_member's_sign": {"agree": 3, "disagree": 0}, "on_each_pair's_order": {"agree": 3, "disagree": 0}, "mean_difference": -0.0133, "mean_absolute_difference_as_percent_of_the_mean_size": 0.7, "mean_absolute_difference_in_changes_between_members_as_percent_of_their_mean_size": 2.8}, "rev-vdW-DF2 against r²SCAN+rVV10": {"on_each_member's_sign": {"agree": 3, "disagree": 0}, "on_each_pair's_order": {"agree": 3, "disagree": 0}, "mean_difference": 0.237, "mean_absolute_difference_as_percent_of_the_mean_size": 12.6, "mean_absolute_difference_in_changes_between_members_as_percent_of_their_mean_size": 5.6}, "RPBE against r²SCAN+rVV10": {"on_each_member's_sign": {"agree": 3, "disagree": 0}, "on_each_pair's_order": {"agree": 3, "disagree": 0}, "mean_difference": 0.763, "mean_absolute_difference_as_percent_of_the_mean_size": 40.6, "mean_absolute_difference_in_changes_between_members_as_percent_of_their_mean_size": 15.3}}}, {"quantity": "the reaction energy, in eV", "methods_and_checks": ["Plane-wave PAW DFT on slabs in the DFT code, with no zero-point terms. A learned potential proposed the structures, r²SCAN+rVV10 converged them, and any other method is a single point on those. This sort of step missed our check against measurements. Against 3 measured activation energies of hydrides' and HCl's sticking on Si(001) and Ge(001), with zero-point terms added and the lowest of our mechanisms for each, r²SCAN+rVV10 was off by 0.33 eV on average (98% of their mean size), and too low in each. On the same structures the error was 0.26 eV (77%) in HSE06-D3(BJ), 0.21 eV (62%) in rev-vdW-DF2, 0.19 eV (57%) in RPBE. An apparent activation energy of sticking is only a rough measure of the saddle's energy from the gas. RPBE has no dispersion term, so can put a state that dispersion binds, as it does a large adsorbed molecule, far too high. The methods' agreement is therefore also counted without it."], "members": [{"member": "AlN, at an adatom and the nearest rest atom (bare Al and bare N)", "r²SCAN+rVV10": -3.25, "HSE06-D3(BJ)": -3.28, "rev-vdW-DF2": -3.03, "RPBE": -2.51, "ωB97M-V": -3.35}, {"member": "GaN, at an adatom and the nearest rest atom (bare Ga and bare N)", "r²SCAN+rVV10": -2.97, "HSE06-D3(BJ)": -3.05, "rev-vdW-DF2": -2.69, "RPBE": -2.17}, {"member": "InN, at an adatom and the nearest rest atom (bare In and bare N)", "r²SCAN+rVV10": -2.46, "HSE06-D3(BJ)": -2.6, "rev-vdW-DF2": -2.18, "RPBE": -1.78}], "agreement": {"margin": 0.03, "all methods but RPBE": {"on_each_member's_sign": {"agree": 3, "disagree": 0}, "on_each_pair's_order": {"agree": 3, "disagree": 0}}, "all methods": {"on_each_member's_sign": {"agree": 3, "disagree": 0}, "on_each_pair's_order": {"agree": 3, "disagree": 0}}, "HSE06-D3(BJ) against r²SCAN+rVV10": {"on_each_member's_sign": {"agree": 3, "disagree": 0}, "on_each_pair's_order": {"agree": 3, "disagree": 0}, "mean_difference": -0.0833, "mean_absolute_difference_as_percent_of_the_mean_size": 2.9, "mean_absolute_difference_in_changes_between_members_as_percent_of_their_mean_size": 13.9}, "rev-vdW-DF2 against r²SCAN+rVV10": {"on_each_member's_sign": {"agree": 3, "disagree": 0}, "on_each_pair's_order": {"agree": 3, "disagree": 0}, "mean_difference": 0.26, "mean_absolute_difference_as_percent_of_the_mean_size": 9.0, "mean_absolute_difference_in_changes_between_members_as_percent_of_their_mean_size": 7.6}, "RPBE against r²SCAN+rVV10": {"on_each_member's_sign": {"agree": 3, "disagree": 0}, "on_each_pair's_order": {"agree": 3, "disagree": 0}, "mean_difference": 0.74, "mean_absolute_difference_as_percent_of_the_mean_size": 25.6, "mean_absolute_difference_in_changes_between_members_as_percent_of_their_mean_size": 15.2}}}]}